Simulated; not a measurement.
{"fragment": "SiHCl", "formula": "SiHCl", "face": "Mo(110)", "about": "Part of a network of reactions for the thermal atomic layer deposition of Mo on itself. The slab was cut from the crystal at rev-vdW-DF2's lattice (a = 3.149 Å), and is 6.7 Å thick, with its lowest 50% of atoms held. In rev-vdW-DF2's tests of this slab with Cl, CO and an adatom, a finer k-mesh than the energies' moved an energy of adsorption by up to 0.03 eV (1.5%), a wider cell (where the site was the same) by 0.02 eV (0.8%), and more held layers by 0.02 eV (0.9%), where the percentages are of those energies' mean size. ", "method": "Plane-wave PAW DFT. rev-vdW-DF2 made the structures and vibrations, from starts that learned potentials proposed, and r²SCAN+rVV10, optB88-vdW and RPBE are single points on those structures. optB88-vdW is close kin to rev-vdW-DF2, so their agreement shows little, and RPBE has no dispersion, so it binds large fragments too weakly. A star marks what is adsorbed. Each fragment is alone in its cell on a clean face, where a film that grows is crowded and rough. Energies are electronic, with no zero-point energy unless they say so. The slab is Mo64, with its lowest 32 atoms held, in a cell of 1.12 nm² by 22.5 Å, with a dipole correction. Its k-mesh is 2×2 shifted for structures and 3×3 for energies, which are extrapolated from a Gaussian smearing of 0.2 eV. Each energy had a search for lower electronic states. rev-vdW-DF2's also tested for a magnet, and the other methods have spin only where it found one. Free molecules and solids were relaxed in rev-vdW-DF2 too, in cells and meshes of their own, and each method has one cutoff for them and the slab. Atoms count as bonded within 1.22 times the sum of their covalent radii plus 0.1 Å, and hollows of different stacking aren't told apart. Wavenumbers are with the slab held still, so by the reduced mass the stretch of a bond to one of its atoms is too low, by up to about half where that atom is much the lighter.", "search": "The learned potential PET-MAD relaxed 40 starts, which were made by docking it at random sites. It then tried 16 changes to the lowest. Another learned potential relaxed 48 more starts. DFT relaxed 2 of the proposed structures.", "known_errors": ["Against 9 binding energies of H, O and small molecules on Ru, Rh and Ir, derived from measurements, the mean absolute error was 0.33 eV (29% of the mean size) in rev-vdW-DF2, 0.49 (43%) in r²SCAN+rVV10, 0.33 (29%) in optB88-vdW and 0.29 (25%) in RPBE. In rev-vdW-DF2, all of them were too strong. RPBE's error is mostly that of NH₃ and two alkanes, which it binds too weakly or not at all. In rev-vdW-DF2, 7 differences between them of over 0.2 eV (0.61 on average) were 25% off, and 100% had the right sign. So rev-vdW-DF2 missed our pass mark (0.2 eV and 25%, with differences under 50% off and 85% right in sign). Trends between faces are barely tested. No measured case had a halogen, a precursor or a large ligand, or was on Mo or a compound.", "A random 75 early fragments were searched again, about three times as hard and from another seed. In rev-vdW-DF2 that found a state over 0.1 eV lower (3% of a mean formation energy) in 6 of them, by at most 0.8 eV. The larger ones among them had had about 50 to 65 starts on PET-MAD, where later ones have 112."], "first_starts_that_became_something_else_on_PET-MAD": {"SiH* + Cl*": 18, "Cl* + H* + Si*": 15, "SiCl* + H*": 6}, "formation_energy_eV": {"reaction": "SiH4(g) + HCl(g) → SiHCl* + 2 H2(g)", "rev-vdW-DF2": -2.68, "r²SCAN+rVV10": -2.9, "optB88-vdW": -2.58, "RPBE": -2.15, "range": "0.75 eV, 29% of their mean size (0.32 eV without RPBE)", "signs": "agree"}, "in_rev-vdW-DF2": {"bonded": "Si to 4 Mo; H to 1 Mo", "bonds_to_the_slab_Å": {"Si1–Mo(s)": [2.46, 2.46, 2.82, 2.93], "H2–Mo(s)": [1.83]}, "own_bonds_Å": {"Si1–H2": 1.71, "Si1–Cl3": 2.07}, "bader_charge_e": -0.49, "bader_charges_e": {"Si1": 0.75, "H2": -0.51, "Cl3": -0.73}, "work_function_eV": {"clean": 4.84, "with_it": 5.07}, "d_band_centre_of_the_bonded_atoms_when_clean_eV": -0.21, "largest_move_of_a_slab_atom_Å": 0.07, "wavenumbers_cm-1": "33 72 103 193 240 264 559 1007 1532", "poses_and_their_eV_above_it_on_the_structures_mesh": [["Si to 4 Mo; H to 1 Mo", 0.0], ["Si to 3 Mo; H to 1 Mo; Cl to 1 Mo", 0.34]], "structure_Å": "Si1 0.00 0.00 1.87; H2 1.20 1.23 1.85; Cl3 -0.05 -0.06 3.94; Mo(s) -0.87 -1.35 0.01; Mo(s) -1.77 1.25 0.07; Mo(s) 1.87 -1.34 0.05; Mo(s) 1.00 1.30 0.03"}, "run_times": ["a search for a fragment's poses with the learned potential PET-MAD (67 atoms): 95 s on 16 vCPUs (AMD EPYC).", "relaxations with a learned potential, and not DFT (67 atoms): 7 s on one shared H100.", "rev-vdW-DF2 relaxation of a slab, 3 runs (64 to 67 atoms): 29 to 50 s each on 16 vCPUs (AMD EPYC).", "rev-vdW-DF2 single point on a slab, with a search for lower electronic states, 3 runs (64 to 67 atoms): 19 to 242 s each on 16 vCPUs (AMD EPYC).", "r²SCAN+rVV10 single point on a slab, with a search for lower electronic states, 2 runs (64 to 67 atoms): 123 to 130 s each on 16 vCPUs (AMD EPYC).", "optB88-vdW single point on a slab, with a search for lower electronic states, 2 runs (64 to 67 atoms): 37 to 39 s each on 16 vCPUs (AMD EPYC).", "RPBE single point on a slab, with a search for lower electronic states, 2 runs (64 to 67 atoms): 27 to 32 s each on 16 vCPUs (AMD EPYC).", "rev-vdW-DF2 force constants of an adsorbate by finite differences in the DFT code (67 atoms): 196 s on 16 vCPUs (AMD EPYC)."]}